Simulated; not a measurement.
{"material": "amorphous Ga₁₅Sb₁₃Te₇₂", "nominal_atomic_percent": {"Ga": 15.0, "Sb": 13.0, "Te": 72.0}, "how_its_cells_were_made": "A learned potential (a NEP) cooled 6 melts of about 100 atoms (starting temperature 1200 K) at 0.7 K/ps, under 0.3 GPa, and another, PET-MAD, annealed them. VASP, in r²SCAN+rVV10 without spin, then relaxed each glass's atoms and volume at 0 K. The melts were cooled under a load, which was chosen to bring six trial glasses near their measured densities. So fast a quench leaves more disorder than a real glass has, and the composition may really crystallise or unmix.", "cell": "Number 1 of 6. One cell's values scatter about the glass's.", "atoms_in_the_cell": {"Ga": 15, "Sb": 13, "Te": 72}, "structure": {"method": "A learned potential's quench, last relaxed in r²SCAN+rVV10 by our DFT code.", "cubic_cell_side_angstrom": 15.144, "positions_angstrom": {"Ga": [[5.99, 11.67, 12.67], [7.49, 6.01, 11.73], [6.8, 5.21, 5.36], [10.94, 3.34, 5.94], [13.02, 7.16, 1.34], [6.05, 2.3, 11.3], [12.53, 11.65, 7.29], [8.11, 2.09, 3.82], [8.67, 4.23, 9.05], [4.12, 2.4, 3.81], [5.23, 9.13, 2.89], [2.72, 0.66, 1.39], [4.5, 14.03, 9.67], [10.93, 10.55, 0.36], [13.77, 1.1, 2.19]], "Sb": [[0.92, 1.55, 6.0], [8.73, 11.44, 3.82], [3.78, 8.64, 10.13], [5.29, 13.52, 2.74], [15.01, 8.31, 9.43], [0.86, 12.39, 8.65], [10.56, 2.69, 11.98], [0.16, 13.05, 14.54], [5.0, 11.23, 6.13], [1.52, 8.23, 2.0], [13.68, 8.64, 5.25], [1.15, 2.19, 9.7], [2.38, 5.01, 6.77]], "Te": [[3.21, 13.55, 7.37], [7.0, 9.24, 4.84], [6.57, 13.47, 5.29], [9.57, 1.77, 9.29], [4.57, 10.01, 14.15], [9.93, 9.29, 2.37], [13.37, 10.69, 9.59], [7.53, 12.06, 1.23], [6.93, 5.42, 14.2], [10.08, 5.37, 11.09], [14.85, 13.75, 2.19], [7.33, 0.46, 1.85], [1.26, 9.66, 12.49], [5.43, 11.63, 10.1], [12.89, 4.15, 4.31], [12.17, 3.87, 14.54], [6.19, 4.57, 9.91], [13.48, 1.11, 4.8], [9.99, 14.2, 2.58], [7.87, 2.28, 13.29], [11.38, 1.7, 1.1], [5.77, 14.17, 13.53], [2.37, 6.11, 10.0], [13.73, 9.2, 13.03], [3.56, 11.08, 3.65], [12.96, 12.1, 3.37], [1.58, 12.36, 11.5], [10.05, 9.36, 13.34], [13.54, 9.74, 0.63], [8.47, 14.57, 13.04], [12.06, 2.95, 8.31], [4.74, 6.7, 6.02], [4.01, 6.94, 2.13], [10.71, 10.13, 6.15], [0.67, 2.23, 0.94], [6.0, 7.9, 8.54], [14.56, 0.49, 13.61], [4.23, 5.21, 13.76], [13.85, 5.79, 11.73], [3.75, 2.58, 12.57], [12.96, 14.58, 11.43], [3.46, 2.6, 7.87], [2.76, 15.12, 11.29], [6.75, 9.42, 0.66], [11.88, 12.32, 12.44], [14.81, 0.03, 8.47], [7.32, 8.47, 11.04], [9.79, 1.02, 5.45], [14.6, 12.11, 5.76], [2.98, 15.14, 3.96], [6.34, 0.67, 9.27], [2.89, 13.53, 0.07], [9.25, 10.26, 8.48], [1.94, 3.85, 4.18], [11.47, 13.9, 8.09], [13.75, 3.02, 11.57], [2.08, 9.57, 8.02], [13.47, 6.98, 7.49], [6.13, 2.64, 5.49], [11.98, 6.82, 3.81], [9.16, 5.35, 6.71], [10.95, 6.32, 15.12], [14.88, 3.7, 7.53], [4.86, 2.3, 1.28], [1.32, 6.03, 12.61], [8.91, 12.99, 8.7], [11.32, 13.13, 0.16], [0.16, 6.0, 0.91], [8.68, 11.55, 12.21], [9.21, 4.03, 2.45], [1.11, 7.68, 4.71], [7.29, 5.94, 2.92]]}}, "density": {"method": "The volume that VASP's r²SCAN+rVV10 gave after the learned potential's quench.", "known_error": "It was about 4% under the measured density in 32 chalcogenide glasses and films.", "g_per_cm3": 5.65}, "thermal_conductivity": {"method": "Calculated by the harmonic theory of Allen and Feldman, in r²SCAN+rVV10 without spin, by our plane-wave PAW DFT code. That relaxed the cell's atoms again at its volume, to 0.003 eV/Å, and found its force constants by perturbation theory, at 420 eV and Γ. They were interpolated to 4×4×4 wavevectors. The long-ranged forces of the Born charges are left out in this cell, where the filled and empty levels at that k-point, which may be a defect's, lie within 0.5 eV, and the levels there are smeared by 0.05 eV. A mode's diffusivity sums its couplings to the others by the heat flux, and we gave that sum's delta function a Gaussian's standard deviation of 0.28 meV, which is four spacings of the lower half of the modes. The modes have Bose–Einstein statistics, and the structure is frozen at every temperature. Anharmonicity, the long free paths of sound waves, any electrons' heat and a film's interfaces are left out.", "known_error": "It usually reads low, and it failed its check on changes. For about 35 chalcogenide glasses and films at room temperature, it gave a median of about 0.75 of the measured value, and 0.6 to 1.15 for eight in ten. Most bulk selenides read about 0.7, as did Ge₂Sb₂Te₅, the best-measured film, while one laboratory's films and two Te-rich glasses mostly read high. It followed the changes among bulk Ge–Ga–Se glasses, but among like tellurides it did worse than assuming none. Other temperatures are unchecked, and many such glasses soften or crystallise below 600 K.", "at_300_k_w_per_m_k": 0.137, "along_x_y_and_z_at_300_k_w_per_m_k": [0.149, 0.135, 0.128], "by_temperature_w_per_m_k": {"100 K": 0.13, "150 K": 0.134, "200 K": 0.136, "250 K": 0.137, "300 K": 0.137, "400 K": 0.138, "500 K": 0.138, "600 K": 0.138}}, "run_times": ["r²SCAN+rVV10 relaxation, perturbation theory and Allen–Feldman sums in our DFT code (100 atoms): 4,358 s on 16 vCPUs (AMD EPYC)."]}